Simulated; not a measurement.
{"formula": "ZrTiSnO6", "space_group": "P4_2nm", "property": "effective masses", "method": {"name": "r²SCAN without spin–orbit coupling or phonons, as the bare bands' conductivity masses, averaged over each edge's carriers at 300 K", "program": "The DFT code and BoltzTraP2 26.3.1", "known_error": "In our tests against HSE06 with spin–orbit coupling, r²SCAN's mean masses were 8% off for the electrons of 12 semiconductors and 13% off for the holes of nine, which were mostly too light."}, "notes": ["A carrier's mass is the harmonic mean over directions.", "The distance to the next band is the least at one k-point, among the states within 0.1 eV of the edge.", "The remaining notes are on the crystal's structure and ground state.", "The gap in r²SCAN is typically 20 to 30% too narrow, by our tests."], "structure": {"cell": {"a": 4.747, "c": 9.418}, "sites": [["Zr", "2a", 0, 0, 0], ["Ti", "2a", 0, 0, 0.3313], ["Sn", "2a", 0, 0, 0.6669], ["O", "4c", 0.1888, 0.1888, 0.4948], ["O", "4c", 0.1922, 0.1922, 0.1763], ["O", "4c", 0.2048, 0.2048, 0.8312]], "relaxed_in": "r²SCAN", "starting_structure": "a calculated one from the Alexandria database"}, "values": {"electron_mass_mₑ": 1.4, "electron_masses_by_direction_mₑ": {"in the ab plane": 2.6, "along c": 0.75}, "electron_density_of_states_mass_mₑ": 1.6, "effective_density_of_conduction_states_at_300_K_per_cm3": 5.2e+19, "conduction_bottom_at": "Γ", "distance_to_the_next_conduction_band_eV": 0.55, "hole_mass_mₑ": 1.9, "hole_masses_by_direction_mₑ": {"in the ab plane": 1.8, "along c": 2.0}, "hole_density_of_states_mass_mₑ": 1.8, "effective_density_of_valence_states_at_300_K_per_cm3": 6.2e+19, "valence_top_at": "Γ", "distance_to_the_next_valence_band_eV": 0.3}, "ground_state": {"method": "r²SCAN", "program": "dft", "energy_above_hull_meV_per_atom": 62, "magnetic_order": "none"}, "run_times": {"this_property": ["r²SCAN single point with band energies, 2 runs (18 atoms, 75 k-points): 17 s (bands at 32 k-points) and 21 s (bands at 25 k-points) on 4 vCPUs (AMD EPYC).", "r²SCAN single point with band energies, 4 runs (18 atoms, 75 k-points): from 12 s (bands at 110 k-points) to 26 s (bands at 320 k-points) on 16 vCPUs (AMD EPYC), summing to 75 s.", "BoltzTraP2, band interpolation and Boltzmann transport (18 atoms, 4 bands, 271 irreducible k-points): 8 s on 4 vCPUs (AMD EPYC).", "Together these used 23 vCPU-minutes."]}}